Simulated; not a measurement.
{"fragment": "Ta((CH3)3CN)(N(CH3)2)2", "formula": "TaC8H21N3", "face": "Al₃Ta(110)", "about": "Part of a network of reactions for the thermal atomic layer deposition of Al3Ta on itself. The slab was cut from the crystal at rev-vdW-DF2's lattice (a = 3.846, c = 8.550 Å), and is 8.1 Å thick, with its lowest 57% of atoms held and Al outermost. In rev-vdW-DF2 it had the lowest surface energy of 23 endings of 9 low-index faces that aren't polar, each in its smallest cell, at chemical potentials midway between those of the film's equilibria with its two neighbouring solids. In rev-vdW-DF2's tests of this slab with Cl, CO and an adatom, a finer k-mesh than the energies' moved an energy of adsorption by up to 0.01 eV (0.7%), a wider cell (where the site was the same) by 0.01 eV (0.6%), and more held layers by 0.04 eV (2.3%), where the percentages are of those energies' mean size.", "method": "Plane-wave PAW DFT. rev-vdW-DF2 made the structures and vibrations, from starts that learned potentials proposed, and r²SCAN+rVV10, optB88-vdW and RPBE are single points on those structures. optB88-vdW is close kin to rev-vdW-DF2, so their agreement shows little, and RPBE has no dispersion, so it binds large fragments too weakly. A star marks what is adsorbed. Each fragment is alone in its cell on a clean face, where a film that grows is crowded and rough. Energies are electronic, with no zero-point energy unless they say so. The slab is Al88Ta24, with its lowest 64 atoms held, in a cell of 1.86 nm² by 27.5 Å, with a dipole correction. Its k-mesh is 2×2 shifted for structures and 3×3 shifted for energies, which are extrapolated from a Gaussian smearing of 0.2 eV. Each energy had a search for lower electronic states. rev-vdW-DF2's also tested for a magnet, and the other methods have spin only where it found one. Free molecules and solids were relaxed in rev-vdW-DF2 too, in cells and meshes of their own, and each method has one cutoff for them and the slab. Atoms count as bonded within 1.22 times the sum of their covalent radii plus 0.1 Å, and hollows of different stacking aren't told apart. Wavenumbers are with the slab held still, so by the reduced mass the stretch of a bond to one of its atoms is too low, by up to about half where that atom is much the lighter.", "search": "The learned potential PET-MAD relaxed 112 starts, which were made by docking it at random sites. It then tried 96 changes to the lowest. Another learned potential relaxed 144 more starts. DFT relaxed 4 of the proposed structures.", "known_errors": ["Against 9 binding energies of H, O and small molecules on Ru, Rh and Ir, derived from measurements, the mean absolute error was 0.33 eV (29% of the mean size) in rev-vdW-DF2, 0.49 (43%) in r²SCAN+rVV10, 0.33 (29%) in optB88-vdW and 0.29 (25%) in RPBE. In rev-vdW-DF2, all of them were too strong. RPBE's error is mostly that of NH₃ and two alkanes, which it binds too weakly or not at all. In rev-vdW-DF2, 7 differences between them of over 0.2 eV (0.61 on average) were 25% off, and 100% had the right sign. So rev-vdW-DF2 missed our pass mark (0.2 eV and 25%, with differences under 50% off and 85% right in sign). Trends between faces are barely tested. No measured case had a halogen, a precursor or a large ligand, or was on Mo or a compound.", "In all 26 whole reactions that were checked against tabulated enthalpies (of metal halides, carbonyls and RuO₄), all four methods put the way from the gaseous precursor to the film too far uphill, by a mean 1.6 to 1.9 eV a molecule (47% to 57% of the mean size). Their spread doesn't show this error, and how it's shared among the steps is unknown.", "A random 75 early fragments were searched again, about three times as hard and from another seed. In rev-vdW-DF2 that found a state over 0.1 eV lower (3% of a mean formation energy) in 6 of them, by at most 0.8 eV. The larger ones among them had had about 50 to 65 starts on PET-MAD, where later ones have 112."], "formation_energy_eV": {"reaction": "Ta(solid) + 8 CH4(g) + 3 NH3(g) → Ta((CH3)3CN)(N(CH3)2)2* + 10 H2(g)", "rev-vdW-DF2": 3.9, "r²SCAN+rVV10": 4.61, "optB88-vdW": 3.53, "RPBE": 7.5, "range": "3.97 eV, 81% of their mean size (1.08 eV without RPBE)", "signs": "agree"}, "in_rev-vdW-DF2": {"bonded": "Ta to 4 Al and 1 Ta; N to 1 Al (×2)", "bonds_to_the_slab_Å": {"Ta1–Ta(s)": [2.84], "Ta1–Al(s)": [2.86, 2.98, 3.06, 3.18], "N15–Al(s)": [1.97], "N20–Al(s)": [2.05]}, "own_bonds_Å": {"C2–C6": 1.53, "C6–C7": 1.54, "C6–C11": 1.54, "Ta1–N15": 1.92, "C6–N15": 1.48, "Ta1–N20": 2.19, "C16–N20": 1.48, "N20–C21": 1.48, "Ta1–N29": 2.01, "C25–N29": 1.46, "N29–C30": 1.45}, "bader_charge_e": -0.86, "bader_charges_e": {"Ta1": 1.57, "C2": 0.02, "C6": 0.37, "C7": 0.01, "C11": 0.01, "N15": -1.49, "C16": 0.29, "N20": -1.34, "C21": 0.28, "C25": 0.32, "N29": -1.15, "C30": 0.32}, "work_function_eV": {"clean": 4.01, "with_it": 3.3}, "d_band_centre_of_the_bonded_atoms_when_clean_eV": 0.47, "largest_move_of_a_slab_atom_Å": 0.21, "poses_and_their_eV_above_it_on_the_structures_mesh": [["Ta to 4 Al and 1 Ta; N to 1 Al (×2)", 0.0], ["Ta to 4 Al and 1 Ta; N to 1 Al (×3)", 0.04], ["Ta to 4 Al and 1 Ta; N to 1 Al (×2)", 0.09], ["Ta to 4 Al and 1 Ta; N to 1 Al (×3)", 0.11]], "structure_Å": "Ta1 0.00 0.00 1.65; C2 -0.40 -2.00 4.52; H3 -1.15 -1.19 4.53; H4 0.60 -1.57 4.67; H5 -0.62 -2.67 5.37; C6 -0.47 -2.77 3.20; C7 0.53 -3.93 3.25; H8 0.33 -4.56 4.14; H9 1.56 -3.56 3.31; H10 0.43 -4.57 2.36; C11 -1.90 -3.31 3.03; H12 -2.63 -2.49 2.99; H13 -2.16 -3.97 3.87; H14 -1.99 -3.89 2.09; N15 -0.14 -1.87 2.07; C16 2.30 1.97 2.80; H17 3.34 2.29 2.60; H18 1.62 2.75 2.43; H19 2.18 1.88 3.89; N20 2.03 0.67 2.13; C21 2.88 -0.36 2.77; H22 2.75 -1.33 2.27; H23 2.62 -0.47 3.84; H24 3.95 -0.07 2.72; C25 -0.52 1.36 4.25; H26 -0.25 2.42 4.46; H27 -1.29 1.06 4.98; H28 0.37 0.74 4.43; N29 -1.01 1.23 2.88; C30 -2.22 2.02 2.72; H31 -2.60 1.96 1.70; H32 -3.01 1.66 3.41; H33 -2.03 3.08 2.96; Ta(s) -0.08 0.14 -1.18; Al(s) 0.14 2.69 -0.05; Al(s) -0.30 -2.45 0.19; Al(s) 2.38 0.95 0.13; Al(s) -2.51 -0.67 0.04"}, "run_times": ["a search for a fragment's poses with the learned potential PET-MAD (145 atoms): 1,329 s on 16 vCPUs (Intel Xeon).", "relaxations with a learned potential, and not DFT (145 atoms): 40 s on one shared H100.", "rev-vdW-DF2 relaxation of a slab, 5 runs (112 to 145 atoms): 74 to 719 s each on 16 vCPUs (AMD EPYC, Intel Xeon).", "rev-vdW-DF2 single point on a slab, with a search for lower electronic states, 2 runs (112 atoms): 42 to 577 s each on 16 vCPUs (AMD EPYC).", "r²SCAN+rVV10 single point on a slab, with a search for lower electronic states, 2 runs (112 to 145 atoms): 222 to 257 s each on 16 vCPUs (AMD EPYC).", "optB88-vdW single point on a slab, with a search for lower electronic states, 2 runs (112 to 145 atoms): 103 to 119 s each on 16 vCPUs (AMD EPYC).", "RPBE single point on a slab, with a search for lower electronic states, 2 runs (112 to 145 atoms): 89 to 246 s each on 16 vCPUs (Intel Xeon).", "a run of the DFT code that needed more memory, 2 runs (145 atoms): 326 to 649 s each on 16 vCPUs (AMD EPYC, Intel Xeon).", "rev-vdW-DF2 single point on a slab, with a search for lower electronic states, 2 runs (145 atoms): 257 to 387 s each on 32 vCPUs (AMD EPYC, Intel Xeon).", "rev-vdW-DF2 force constants of an adsorbate by finite differences in the DFT code, 6 runs (145 atoms): 858 to 3,487 s each on 16 vCPUs (AMD EPYC, Intel Xeon)."]}